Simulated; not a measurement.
{"formula": "CsHfS3", "space_group": "C2/c", "property": "relaxed structure and formation energy", "method": {"name": "r²SCAN+rVV10", "program": "dft"}, "notes": ["A learned potential took the relaxation's first steps, and DFT finished it. No distortion of lower symmetry was looked for, except any that an order of spins or orbitals brings, so the crystal may be unstable against one.", "The values with spin–orbit coupling rest on a further run, with no atom moved. All the others leave it out.", "The hull is built from a list of measured and predicted phases of these elements, in the same method. Most of those were relaxed by a learned potential and then loosely by DFT, which in a few left the potential's cell as it was.", "In our tests the cohesive energies of 22 transition metals missed by 0.4 eV per atom on average, and a compound carries its elements' errors in proportion.", "A label such as Hf1 counts that element's sites, in the structure's order.", "The formation energy is relative to bcc Cs, hcp Hf and orthorhombic S₈.", "Our list of phases has no other structure of this formula, so none was compared.", "The gap in r²SCAN+rVV10 is typically 20 to 30% too narrow, by our tests."], "structure": {"cell": {"a": 12.811, "b": 14.227, "c": 6.454, "beta": 92.48}, "sites": [["Cs", "8f", 0.1626, 0.0912, 0.3597], ["Hf", "4e", 0, 0.4263, 0.25], ["Hf", "4e", 0, 0.687, 0.25], ["S", "8f", 0.0693, 0.1485, 0.8442], ["S", "8f", 0.1138, 0.4329, 0.9339], ["S", "8f", 0.1134, 0.3185, 0.4413]], "relaxed_in": "r²SCAN+rVV10", "before_relaxation": {"source": "a calculated one from the Alexandria database", "space_group": "C2/c", "cell": {"a": 13.512, "b": 14.369, "c": 6.508, "beta": 91.73}, "sites": [["Cs", "8f", 0.1691, 0.0988, 0.3562], ["Hf", "4e", 0, 0.4271, 0.25], ["Hf", "4e", 0, 0.686, 0.25], ["S", "8f", 0.0668, 0.1498, 0.8382], ["S", "8f", 0.108, 0.4329, 0.9314], ["S", "8f", 0.1089, 0.3214, 0.4408]]}}, "values": {"formation_energy_eV_per_atom": -1.612, "energy_above_hull_meV_per_atom": 19, "cohesive_energy_eV_per_atom": 4.95, "band_gap_eV": 1.95, "gap_is_direct": false, "least_direct_gap_eV": 2.07, "density_g_per_cm3": 4.61, "volume_Å3_per_atom": 29.38, "magnetic_order": "none", "formation_energy_with_spin_orbit_eV_per_atom": -1.61, "band_gap_with_spin_orbit_eV": 1.95, "least_direct_gap_with_spin_orbit_eV": 2.07, "dimensions_of_bonding": 3, "is_polar": false, "nearest_neighbours_Å": {"S–S": 2.11, "Hf–S": 2.41, "Cs–S": 3.34}, "neighbours": {"Cs": "8 S at 3.34 to 3.84 Å", "Hf1": "6 S (2 at 2.41, 2 at 2.56 and 2 at 2.72 Å) [HfS₆ octahedron, uneven bonds, angles 85 to 101°]", "Hf2": "6 S (2 at 2.51, 2 at 2.52 and 2 at 2.57 Å)", "S1": "1 S at 2.11 Å, 1 Hf at 2.57 Å (S–S–Hf 66°) and 4 Cs at 3.49 to 3.69 Å", "S2": "3 Hf (1 at 2.51, 1 at 2.56 and 1 at 2.72 Å) and 2 Cs at 3.52 and 3.84 Å", "S3": "2 Hf at 2.41 and 2.52 Å (94° apart) and 2 Cs at 3.34 and 3.35 Å"}, "shortest_distances_of_other_pairs_Å": {"Hf–Hf": 3.61}, "lowest_mixture_of_other_formulas": [{"formula": "Cs2HfS4", "space_group": "Pbca", "share_of_atoms": 0.7, "formation_energy_eV_per_atom": -1.556, "structure_is_by_analogy": true}, {"formula": "HfS2", "space_group": "P-3m1", "share_of_atoms": 0.3, "formation_energy_eV_per_atom": -1.806, "structure_is_from": "the Materials Project"}], "energy_above_that_mixture_meV_per_atom": 19}, "notes_on_the_results": {"notes": ["Through its 6 S, Hf1 shares edges with 5 Hf. Through its 6 S, Hf2 shares edges with 3 Hf. That count leaves out Cs.", "No moments survive from a start with parallel spins.", "The band gap is indirect, from a point near k = (0.36, 0, 0) to a point near k = (0.5, 0, −0.4). The least direct gap lies at a point near k = (0.33, 0, −0.38). Here k is in the reciprocal axes of the conventional cell."], "on_the_method": {"known_error": "On compounds with a large volume per atom in our tests, it missed measured formation enthalpies by 0.06 eV per atom and volumes by 1.7% on average. Its competing phases and elements may have used any of our builds. Put on one zero, their energies agreed within 0.13 meV per atom in nine of ten, but about one magnetic run in fifty ended in another state."}}, "run_times": {"relaxation_and_ground_state": ["The learned potential PET-MAD, first guess at the structure, which DFT may not use (20 atoms): 14 s on 4 vCPUs (AMD EPYC).", "r²SCAN+rVV10 single point, 2 runs (20 atoms): 12 s (16 k-points, spin-polarised) and 38 s (72 k-points) on 16 vCPUs (Intel Xeon).", "r²SCAN+rVV10 single point (20 atoms, 12 k-points): 16 s on 4 vCPUs (Intel Xeon).", "r²SCAN+rVV10 relaxation (20 atoms, 16 k-points, 6 steps): 15 s on 16 vCPUs (Intel Xeon).", "r²SCAN+rVV10 single point with band energies, 4 runs (20 atoms, 16 k-points): from 9 s (bands at 10 k-points) to 39 s (bands at 31 k-points) on 16 vCPUs (Intel Xeon), summing to 93 s.", "r²SCAN+rVV10+SOC single point with band energies (20 atoms, 12 k-points, bands at 14 k-points): 19 s on 16 vCPUs (Intel Xeon).", "Together these used 49 vCPU-minutes."]}}